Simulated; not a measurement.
{"formula": "Sc5Ga2Si", "space_group": "I4/mcm", "property": "plasma frequency and Fermi velocity", "method": {"name": "r²SCAN", "program": "The DFT code and BoltzTraP2 26.3.1", "known_error": "In our tests on 28 metals, its plasma frequencies missed the measured ones by 13% in the median and were mostly too high, most of all in the magnets Fe and FeSn, at 1.7 and 2.6 times the measured."}, "notes": ["BoltzTraP2 interpolated the bands from 1195 irreducible k-points. The sums over the Fermi surface are at 300 K, without spin–orbit coupling. The plasma frequency is Drude's, unscreened. All electrons are taken to have one mean free path λ, which isn't calculated. Correlations that make electrons heavier are left out.", "These are the figures of the magnetic order that is given, and can change much with that order."], "caution": "The crystal's structure or ground state is in some doubt; see the notes after the results.", "structure": {"cell": {"a": 7.186, "c": 12.574}, "sites": [["Sc", "4c", 0, 0, 0], ["Sc", "16l", 0.1648, 0.6648, 0.1494], ["Ga", "8h", 0.3712, 0.8712, 0], ["Si", "4a", 0, 0, 0.25]], "relaxed_in": "r²SCAN", "starting_structure": "a calculated one from the Alexandria database"}, "values": {"plasma_frequency_eV": 1.87, "rms_fermi_velocity_1e5_m_per_s": 1.84, "resistivity_times_mean_free_path_1e-16_ohm_m2": 29.9, "lowest_plasma_frequency_eV": 1.81, "highest_plasma_frequency_eV": 1.9, "resistivity_times_mean_free_path_along_best_axis_1e-16_ohm_m2": 28.9, "resistivity_times_mean_free_path_along_worst_axis_1e-16_ohm_m2": 32.2, "spin_polarisation_of_current_percent": 16}, "ground_state": {"method": "r²SCAN", "program": "dft", "energy_above_hull_meV_per_atom": 49, "magnetic_order": "ferromagnetic", "kind_of_order_is_decided_in_this_method": false}, "notes_on_the_results": {"notes": ["The plasma frequency is 1.90 eV in the ab plane and 1.81 along c, with a root mean square of 1.87.", "The resistivity times λ is 28.9 × 10⁻¹⁶ Ω m² in the ab plane and 32.2 along c, with a harmonic mean of 29.9.", "The mean plasma frequency is 1.43 eV for the majority spin and 1.21 eV for the minority spin, which add in squares. In these sums the two spins have 0.63 and 0.18 states per eV and atom, with root-mean-square velocities of 1.59 and 2.55 × 10⁵ m/s. With one relaxation time, the current's spin polarisation is 16%, in favour of the majority spin.", "The remaining notes are on the crystal's structure and ground state.", "The magnetic order is undecided, since the lowest states are too close to rank with confidence. DFT often gives a metal weak moments that the real one lacks, so this one's may not be real."]}, "run_times": {"this_property": ["r²SCAN single point with band energies, 10 runs (16 atoms, 288 k-points, spin-polarised): from 22 s (bands at 30 k-points) to 3.3 min (bands at 320 k-points) on 16 vCPUs, summing to 12 min.", "BoltzTraP2, band interpolation and Boltzmann transport, 5 runs (16 atoms): from 6 s (20 bands, 30 irreducible k-points) to 18 s (21 bands, 1,195 irreducible k-points) on 4 vCPUs, summing to 45 s.", "Together these used 3.2 vCPU-hours."]}}